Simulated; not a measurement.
{"formula": "MnOF", "space_group": "Imma", "property": "electric field gradients and quadrupole couplings", "method": {"name": "r²SCAN+U (U = 1.7 eV on Mn)", "program": "dft", "known_error": "In our tests on 74 crystals, none a known magnet or with a U, 83 quadrupole couplings lay typically 10% from the measured ones, but small ones can be far off, and in four salts with nearly degenerate d orbitals Fe's Mössbauer splittings were mostly 1.6 to 3 times too large."}, "notes": ["The gradients are for atoms at rest. Vzz is the tensor's principal value of largest size. A coupling is the size of eQVzz/h, for the isotope's tabulated quadrupole moment Q (Stone, IAEA, INDC(NDS)-0833, 2021).", "The gradients are those of the magnetic state, whose order, uneven filling of the orbitals or slight distortion can give a site a gradient or an asymmetry that the structure's symmetry forbids. Where it makes a site's atoms differ, the largest is given. An NQR line leaves out the hyperfine field of that order, which would split it.", "The remaining notes are on the crystal's structure and ground state.", "In our tests on oxides, the gap in r²SCAN with a U missed measured ones by 0.5 eV on average, and was about as often too wide as too narrow.", "r²SCAN+U can choose the wrong magnetic order, or give one to a crystal that really has none."], "caution": "The crystal's structure or ground state is in some doubt; see the notes after the results.", "structure": {"cell": {"a": 3.757, "b": 4.312, "c": 9.229}, "sites": [["Mn", "4e", 0, 0.25, 0.1342], ["O", "4e", 0, 0.25, 0.3366], ["F", "4e", 0, 0.25, 0.9241]], "relaxed_in": "r²SCAN+U (U = 1.7 eV on Mn)", "starting_structure": "a calculated one from the Materials Project"}, "values": {"sites": {"Mn": {"Vzz_1e21_V_per_m2": 1.28, "asymmetry": 0.34, "Vzz_axis": "along c (along its bonds to F and O)", "isotope": "55Mn", "quadrupole_coupling_size_MHz": 10.2, "highest_NQR_line_MHz": 2.99}, "O": {"Vzz_1e21_V_per_m2": -7.94, "asymmetry": 0.34, "isotope": "17O", "quadrupole_coupling_size_MHz": 4.91, "highest_NQR_line_MHz": 1.44}, "F": {"Vzz_1e21_V_per_m2": -7.69, "asymmetry": 0.41}}}, "ground_state": {"method": "r²SCAN+U", "program": "dft", "energy_above_hull_meV_per_atom": 36, "magnetic_order": "antiferromagnetic"}, "notes_on_the_results": {"notes": ["By Löwdin's projections, Mn's d orbitals hold 4.99 electrons, and dxy + dx²−y² − (dxz + dyz)/2 − dz² is +0.21, with z along the axis of Vzz. These counts move charge from anions to cations, so they compare only between sites with like neighbours, and to about 0.03 electron. A positive imbalance makes Vzz more positive, but uneven p orbitals, which aren't counted, often outweigh it.", "The remaining notes are on the crystal's structure and ground state.", "The crystal's relaxation began in space group C2/m with 6 atoms in the primitive cell, and ended within 0.03 Å of the higher symmetry of space group Imma.", "Another structure of this formula, one from the Materials Project in space group Cmmm, lies 22 meV per atom below the crystal.", "The electrons with a U may settle in several states, and this is the lowest that a search found in this cell."]}, "run_times": {"this_property": ["r²SCAN+U single point with electric field gradients (12 atoms, 240 k-points, spin-polarised): 9 s on 16 vCPUs (AMD EPYC).", "r²SCAN+U single point (12 atoms, 240 k-points, spin-polarised): 15 s on 16 vCPUs (AMD EPYC).", "Together these used 6.4 vCPU-minutes."]}}